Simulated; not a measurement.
{"formula": "Ir3Si4", "space_group": "Pnma", "property": "dilute substitutional solute", "of": {"solute": "Cu"}, "method": {"name": "r²SCAN supercell, relaxed in a fixed cell and corrected for its strain", "program": "dft", "known_error": "In pure non-magnetic metals, plain r²SCAN missed 22 measured heats of solution by 0.13 eV on average and up to 0.5, 32 changes of volume by 0.6 Å³ and up to 3.8, with transition metals' the worst, and 18 bindings with a vacancy by 0.07 eV and up to 0.2, and all three heats at saturation were 0.3 to 0.7 eV too high; no compound was checked."}, "notes": ["One atom of Cu took the place of one of Si or Ir in a supercell of 112 atoms that repeats every 9.4 Å, and the atoms were relaxed in the fixed cell. Each of seven unlike sites was calculated.", "An element's sites are numbered in the order in which the structure lists them.", "The values leave out spin–orbit coupling."], "values": {"replaces": "Si", "site": ["Si", "4c", 0.4503, 0.25, 0.9738], "heat_of_solution_from_its_element_eV": -0.14, "chemical_potential_of_the_replaced_atom_for_that_heat_from_its_element_eV": -0.45, "heat_of_solution_at_saturation_eV": -0.14, "change_of_volume_Å3_per_solute_atom": -1.1}, "structure": {"cell": {"a": 18.9, "b": 3.7, "c": 5.809}, "sites": [["Ir", "4c", 0.0314, 0.25, 0.1964], ["Ir", "4c", 0.1763, 0.25, 0.0012], ["Ir", "4c", 0.3262, 0.25, 0.107], ["Si", "4c", 0.1436, 0.25, 0.3884], ["Si", "4c", 0.27, 0.25, 0.7175], ["Si", "4c", 0.4092, 0.25, 0.4226], ["Si", "4c", 0.4503, 0.25, 0.9738]], "relaxed_in": "r²SCAN", "starting_structure": "a calculated one from the Materials Project"}, "ground_state": {"method": "r²SCAN", "program": "dft", "energy_above_hull_meV_per_atom": 0, "magnetic_order": "none"}, "notes_on_the_results": {"notes": ["Its heat of solution on Si4 is −0.14 eV, counted from fcc Cu (space group Fm-3m), so dissolving it gives off heat. That is for the growth of the host that favours the solute most, with a chemical potential, counted from the element at 0 K, of −0.45 eV for Si, in equilibrium with solid Ir₄Si₅ from the Materials Project. The heat would be 1.15 eV on Ir2, 1.24 eV on Si2, 1.33 eV on Si3, 1.38 eV on Ir3, 1.38 eV on Si1 and 1.69 eV on Ir1, in the growth that favours each. So those differences needn't be site preferences. The Cu prefers the site of Si4 to that of Ir2 by 1.38 eV where the host is grown poorest in Si, and the site of Si4 to that of Ir2 by 1.22 eV where it is poorest in Ir. None of the compounds of Cu that were calculated would form first in that growth, so the heat at saturation is the same. With little or no cost even then, it may dissolve far beyond the dilute limit, or form a compound that isn't listed.", "With the Cu on Si4, relaxing moves the nearest atoms: 4 Ir by 0.14 to 0.25 Å outwards; 5 Si by 0.14 Å inwards. The Cu ends 0.09 Å off the site, and as nearest neighbours has 5 Si at 2.46 to 2.57 Å and 4 Ir at 2.62 to 2.70 Å. By the cell's stress and the host's bulk modulus, each atom of Cu would shrink the crystal by 1.1 Å³, or 8% of a mean atom's volume. The Cu has next to no moment.", "On Ir2 the Cu would change the volume by −2.3 Å³, and has 6 Si at 2.35 to 2.58 Å and 2 Ir at 2.82 Å. On Si2 it would change the volume by +0.8 Å³, and has 6 Ir at 2.53 to 2.66 Å and 3 Si at 2.56 to 2.86 Å. On Si3 it would change the volume by +2.2 Å³, and has 6 Ir at 2.54 to 2.68 Å and 2 Si at 2.76 to 3.04 Å. On Ir3 it would change the volume by −2.4 Å³, and has 7 Si at 2.35 to 2.64 Å and 3 Ir at 2.81 Å.", "No site between the atoms was calculated. Each cell was relaxed again after the Cu had been pushed 0.3 Å off its place, so that no symmetry could hold it. That gained no more than 0.02 eV. A lower form may still have been missed. Zero-point motion and the entropy of vibrations are left out."]}, "run_times": {"this_property": ["Choice of a supercell, 2 runs: 2 to 3 s each on 16 vCPUs (AMD EPYC).", "r²SCAN single point (28 atoms, 432 k-points): 32 s on 16 vCPUs (AMD EPYC).", "r²SCAN single point, 16 runs: from 31 s (28 atoms, 432 k-points) to 6.1 min (112 atoms, 108 k-points) on 16 vCPUs (AMD EPYC), summing to 58 min.", "r²SCAN relaxation in a fixed cell, 21 runs (112 atoms, 16 k-points): from 67 s (7 steps) to 3.1 min (5 steps) on 16 vCPUs (AMD EPYC), summing to 42 min.", "Together these used 27 vCPU-hours.", "Its runs, timed or not, include those on the perfect crystal, but not any shared ones behind its elements' energies and its competing phases."]}}